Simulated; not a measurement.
{"material": "amorphous Zr₉₅Al₅ oxynitride with 18% N", "family": "amorphous high-κ oxides", "design": {"base": "Zr", "second": "Al", "second_percent": 5, "third": null, "third_percent": 0, "fourth": null, "fourth_percent": 0, "nitrogen": 18}, "nominal_atomic_percent": {"Al": 1.78, "N": 11.6, "O": 52.84, "Zr": 33.78}, "method": "One cell of this glass, which learned potentials quenched from the melt and DFT then relaxed. One cell's values scatter about the glass's. Springs kept the hot anions from pairing. So fast a quench leaves more disorder than a real glass has, and the composition may really crystallise or unmix. VASP then calculated the cells in r²SCAN+rVV10 at one k-point, without spin. A cell counts as relaxed if no force is over 0.15 eV/Å. A learned potential proposes how the ions follow a strain or a field, and directions in which it slides are pinned. That can leave one cell's modulus a fifth too high. The moduli are Voigt's averages, an upper bound. Neighbours are counted within 1.32 times the cation's usual distance to its three nearest anions, and their means are over the cations. The mean bond length averages each kind of bond's median. The formation energy is from the elements' crystals and molecules, whose runs had their own cutoff and k-meshes, with no correction. The electrons' responses are plain r²SCAN's. The spectrum is of independent electrons on a finer mesh, with the empty bands raised by HSE06's shift. Tauc's line is fitted where α is 30,000 to 200,000 per cm, and no gap is given where it ends well below the cells' lowest transitions. The index is at 633 nm, from ε∞ in a finite field, with that spectrum's dispersion.", "check_against_measurements": {"summary": "Against measurements on dense films and bulk glasses of oxides and oxynitrides, this method's mean error, and its root-mean-square error in a change, were: density 1% low and 5% (45 cases); Young's modulus 18% low and 21% (29 cases); index 1% high and 3% (34 cases); dielectric constant κ 3% low and 37% (76 cases); Tauc gap 13% low and 23% (31 cases, and 1 with no value). Over amorphous materials of all sorts, they were 1% high and 2% for 50 bond lengths, and 1% high and 13% for 53 coordination numbers. No formation energy or thermal conductivity was compared.", "properties": {"density": {"bar": "met", "least_change_taken_as_resolved": "12%"}, "Young's modulus": {"bar": "missed, with an error in a change of 21% (23% among films), against a bar of 11% and 64% for predicting no change", "least_change_taken_as_resolved": "26%"}, "refractive index": {"bar": "missed, with an error in a change of 4.1% among films, against a bar of 3.5% and 19% for predicting no change", "least_change_taken_as_resolved": "7%"}, "dielectric constant κ": {"bar": "missed, with an error in a change of 37% (45% among films), against a bar of 15% and 90% for predicting no change", "least_change_taken_as_resolved": "57%"}, "Tauc gap": {"bar": "missed, with an error in a change of 23%, against a bar of 9% and 39% for predicting no change", "least_change_taken_as_resolved": "26%"}, "mean bond length": {"bar": "missed, with an error in a change of 2.7% among films, against a bar of 2% and 22% for predicting no change", "least_change_taken_as_resolved": "4%"}, "mean coordination number": {"bar": "missed, with an error in a change of 13% (15% among films), against a bar of 10% and 69% for predicting no change", "least_change_taken_as_resolved": "17%"}}}, "known_limit": "In the comparison with measurements, five of nine films with much La or Zr had a calculated κ of 1.6 to 1.8 times the measured one, though two of LaLuO₃ had a third too little. So a rise in κ that comes from adding either may not be real.", "atoms_in_the_cell": {"Al": 2, "N": 12, "O": 53, "Zr": 34}, "density_g_per_cm3": 5.658, "youngs_modulus_gpa": 163.343, "mean_coordination": 6.639, "mean_bond_length_angstrom": 2.162, "formation_energy_ev_per_atom": -3.243, "static_dielectric_constant": 27.083, "refractive_index": 2.386, "tauc_gap_ev": 3.589, "bulk_modulus_gpa": 138.776, "shear_modulus_gpa": 62.64, "electronic_dielectric_constant": 5.393, "hse06_gap_between_levels_at_gamma_ev": 3.567, "failures": [], "structure_from_the_learned_potential": {"cubic_cell_side_angstrom": 10.693, "positions_angstrom": {"Al": [[8.057, 9.189, 5.837], [4.862, 4.653, 7.579]], "N": [[6.637, 7.882, 5.833], [8.091, 4.668, 3.092], [0.575, 0.174, 8.593], [6.368, 2.151, 8.016], [4.379, 2.846, 2.487], [3.576, 10.279, 3.854], [8.111, 5.448, 5.938], [6.801, 10.671, 6.132], [0.465, 4.111, 10.117], [1.522, 10.371, 5.792], [1.393, 3.123, 3.424], [0.041, 1.625, 0.53]], "O": [[8.146, 2.71, 5.052], [3.288, 10.629, 9.932], [0.541, 5.464, 7.307], [10.564, 4.482, 2.111], [2.714, 5.06, 4.716], [8.897, 7.869, 4.794], [8.633, 9.828, 1.865], [8.599, 0.719, 9.85], [5.498, 5.114, 3.519], [0.642, 7.34, 4.551], [8.242, 3.338, 0.793], [4.834, 6.446, 7.636], [0.03, 4.851, 4.884], [4.507, 3.902, 9.171], [6.919, 1.502, 2.358], [5.972, 2.476, 0.212], [6.67, 8.611, 8.744], [10.527, 7.045, 10.029], [9.126, 7.122, 7.853], [6.337, 10.022, 3.597], [9.383, 1.54, 3.04], [0.029, 7.012, 1.999], [5.327, 10.13, 1.107], [2.35, 6.111, 9.368], [5.541, 1.743, 4.486], [5.843, 5.056, 0.827], [3.021, 2.283, 5.394], [8.239, 5.675, 10.283], [5.687, 0.088, 9.313], [4.254, 10.325, 6.558], [8.784, 3.689, 8.699], [9.048, 9.603, 7.36], [3.458, 7.93, 5.688], [5.568, 7.639, 3.165], [1.126, 8.236, 7.63], [8.12, 7.275, 2.454], [2.672, 2.492, 10.43], [3.497, 7.792, 0.441], [5.39, 3.743, 6.12], [9.147, 10.303, 4.845], [0.91, 9.046, 0.041], [2.726, 7.248, 2.861], [6.65, 4.916, 8.099], [8.999, 1.64, 7.407], [3.025, 4.678, 7.191], [3.532, 8.582, 8.444], [0.173, 2.08, 5.334], [2.391, 5.238, 1.423], [0.765, 9.839, 3.135], [5.945, 7.662, 0.546], [2.412, 1.035, 1.936], [3.488, 1.583, 7.892], [1.041, 2.87, 7.796]], "Zr": [[4.574, 6.556, 1.735], [1.38, 5.664, 3.299], [2.847, 6.916, 7.46], [9.89, 8.62, 3.107], [1.815, 1.08, 4.029], [5.047, 1.509, 6.474], [4.906, 8.991, 9.947], [7.692, 3.416, 6.897], [1.626, 7.037, 0.408], [8.697, 1.279, 1.115], [1.469, 3.145, 1.344], [9.976, 5.371, 9.034], [7.174, 6.263, 4.207], [1.572, 0.207, 0.263], [7.593, 0.939, 4.259], [4.548, 1.762, 9.654], [4.189, 3.668, 4.303], [6.762, 8.875, 1.942], [4.739, 0.773, 2.618], [7.385, 0.242, 8.216], [5.177, 9.219, 5.18], [6.924, 6.965, 7.608], [2.228, 8.755, 4.299], [10.409, 0.388, 6.434], [10.424, 8.777, 8.835], [2.29, 4.024, 9.067], [10.267, 2.125, 9.163], [1.475, 3.708, 5.941], [9.777, 3.348, 3.76], [2.55, 10.316, 7.719], [6.875, 4.027, 9.937], [8.979, 5.602, 1.487], [9.917, 6.448, 5.997], [6.347, 3.563, 2.142]]}}, "structure_relaxed_by_dft": {"cubic_cell_side_angstrom": 10.698, "positions_angstrom": {"Al": [[8.064, 9.195, 5.84], [4.862, 4.666, 7.59]], "N": [[6.644, 7.883, 5.829], [8.099, 4.672, 3.099], [0.581, 0.187, 8.6], [6.369, 2.159, 8.028], [4.365, 2.843, 2.484], [3.584, 10.274, 3.848], [8.12, 5.465, 5.97], [6.8, 10.675, 6.126], [0.465, 4.117, 10.117], [1.522, 10.394, 5.793], [1.397, 3.133, 3.448], [0.031, 1.638, 0.537]], "O": [[8.156, 2.713, 5.065], [3.287, 10.632, 9.933], [0.558, 5.456, 7.299], [10.581, 4.466, 2.116], [2.711, 5.056, 4.725], [8.902, 7.872, 4.802], [8.635, 9.832, 1.859], [8.601, 0.704, 9.862], [5.504, 5.11, 3.532], [0.645, 7.337, 4.555], [8.232, 3.36, 0.808], [4.84, 6.457, 7.626], [0.013, 4.855, 4.894], [4.513, 3.908, 9.178], [6.918, 1.511, 2.358], [5.979, 2.471, 0.213], [6.688, 8.609, 8.747], [10.525, 7.036, 10.05], [9.149, 7.129, 7.866], [6.334, 10.039, 3.587], [9.377, 1.537, 3.045], [0.031, 7.006, 2.005], [5.343, 10.145, 1.089], [2.351, 6.112, 9.369], [5.544, 1.77, 4.48], [5.83, 5.059, 0.833], [3.029, 2.286, 5.397], [8.241, 5.675, 10.286], [5.667, 0.079, 9.273], [4.253, 10.339, 6.554], [8.788, 3.7, 8.705], [9.049, 9.605, 7.363], [3.463, 7.929, 5.687], [5.566, 7.639, 3.166], [1.119, 8.241, 7.638], [8.126, 7.277, 2.457], [2.676, 2.481, 10.426], [3.493, 7.797, 0.441], [5.401, 3.75, 6.136], [9.156, 10.303, 4.845], [0.912, 9.048, 0.039], [2.726, 7.246, 2.857], [6.64, 4.922, 8.109], [9.003, 1.646, 7.415], [3.04, 4.677, 7.196], [3.533, 8.587, 8.44], [0.179, 2.077, 5.338], [2.399, 5.237, 1.429], [0.774, 9.837, 3.142], [5.943, 7.663, 0.543], [2.402, 1.043, 1.939], [3.487, 1.6, 7.892], [1.036, 2.869, 7.804]], "Zr": [[4.569, 6.561, 1.73], [1.376, 5.656, 3.306], [2.845, 6.92, 7.458], [9.89, 8.628, 3.112], [1.807, 1.08, 4.043], [5.048, 1.518, 6.482], [4.903, 8.995, 9.947], [7.694, 3.432, 6.901], [1.621, 7.035, 0.411], [8.694, 1.275, 1.119], [1.503, 3.141, 1.356], [9.983, 5.374, 9.027], [7.176, 6.265, 4.202], [1.565, 0.21, 0.254], [7.599, 0.947, 4.263], [4.555, 1.76, 9.656], [4.201, 3.672, 4.313], [6.759, 8.875, 1.938], [4.744, 0.768, 2.61], [7.394, 0.231, 8.228], [5.186, 9.226, 5.185], [6.937, 6.96, 7.603], [2.237, 8.747, 4.288], [10.408, 0.391, 6.453], [10.419, 8.768, 8.853], [2.3, 4.022, 9.064], [10.272, 2.134, 9.171], [1.474, 3.71, 5.945], [9.787, 3.346, 3.766], [2.561, 10.328, 7.718], [6.874, 4.035, 9.942], [8.996, 5.589, 1.48], [9.939, 6.465, 6.006], [6.349, 3.57, 2.142]]}}, "run_times": ["melt and quench on the learned potential PET-MAD-S 1.6 (with VASP's single points, to correct its pressure), 6 runs (99 to 104 atoms): 9,101 to 13,857 s each on 4 vCPUs (AMD EPYC).", "r²SCAN+rVV10 relaxation in VASP, 6 runs (99 to 104 atoms): 445 to 602 s each on 16 vCPUs (AMD EPYC, Intel Xeon).", "r²SCAN response to a field in VASP, 4 runs (99 to 104 atoms): 1,074 to 2,718 s each on 16 vCPUs (AMD EPYC, Intel Xeon).", "r²SCAN+rVV10 force constants in VASP, 4 runs (99 to 104 atoms): 508 to 904 s each on 16 vCPUs (AMD EPYC).", "r²SCAN+rVV10 elastic constants in VASP, 6 runs (99 to 104 atoms): 858 to 1,562 s each on 16 vCPUs (AMD EPYC, Intel Xeon).", "HSE06 levels in VASP, 4 runs (99 to 104 atoms): 212 to 371 s each on 16 vCPUs (AMD EPYC, Intel Xeon).", "r²SCAN optical spectrum in VASP, 4 runs (99 to 104 atoms): 671 to 795 s each on 16 vCPUs (AMD EPYC, Intel Xeon)."]}